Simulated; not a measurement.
{"formula": "C6H8MnO4", "space_group": "C2/c", "property": "phonon spectrum", "method": {"name": "harmonic phonons by finite displacements in r²SCAN+rVV10", "program": "The DFT code for the forces and phonopy 4.13 for the interpolation, with our own scripts for the force constants and sums", "known_error": "In our tests of r²SCAN on magnetic insulators, mostly with a U, the highest optical frequency at Γ, without any longitudinal shift, was typically 1% from the measured one and at worst 35% (17 crystals), and the entropy, which lacks the spins' part, up to 22% too low (4)."}, "notes": ["The force constants are from frozen waves at 6 distinct wavevectors, on a superlattice that is at least 9 Å across.", "The LO–TO splitting is from Born charges and ε∞ found by perturbation theory with PBEsol+U, on the crystal as relaxed in PBEsol+U, with a U of 3.9 eV on Mn, so the longitudinal modes and the highest frequency are less sure than the rest.", "The sums over the modes are given whether or not the crystal survives to each temperature, and leave out anharmonicity, thermal expansion and the spins' part.", "An instability between the calculated wavevectors could be missed, as could a weak one to a uniform strain.", "The Debye temperature is that of a Debye spectrum with the same mean frequency, and can lie far from the usual one, which rests on the sound waves.", "Wavevectors q are in the reciprocal axes of the conventional cell.", "The remaining notes are on the crystal's structure and ground state.", "Without a U, the gap in r²SCAN+rVV10 of a compound with moments on an open d shell can be several times too narrow.", "r²SCAN+rVV10 can choose the wrong magnetic order, or give one to a crystal that really has none."], "caution": "Some of these results are doubtful; see the notes after them.", "values": {"has_imaginary_modes": null, "highest_frequency_cm-1": 3102, "optical_frequencies_at_gamma_cm-1": [66, 81, 82, 82, 82, 113, 125, 128, 138, 162, 163, 168, 177, 179, 186, 187, 199, 200, 225, 231, 232, 239, 243, 247, 251, 273, 276, 284, 285, 293, 331, 343, 354, 378, 406, 426, 433, 494, 510, 580, 589, 654, 664, 733, 742, 775, 788, 789, 794, 848, 849, 890, 897, 936, 936, 977, 980, 1033, 1033, 1088, 1088, 1094, 1101, 1102, 1104, 1182, 1183, 1242, 1242, 1309, 1309, 1315, 1322, 1343, 1346, 1376, 1379, 1380, 1383, 1414, 1414, 1428, 1444, 1471, 1475, 1477, 1479, 1490, 1493, 1494, 1497, 1540, 1548, 1548, 1563, 3012, 3012, 3012, 3012, 3060, 3060, 3074, 3075, 3088, 3089, 3089, 3091, 3098, 3100, 3101, 3102], "frequencies_at_zone_boundary_cm-1": {"q = (1, 0, 0)": [13, 45, 63, 74, 89, 90, 92, 94, 101, 136, 136, 138, 153, 160, 161, 167, 177, 189, 199, 201, 202, 208, 223, 226, 237, 247, 247, 250, 272, 288, 289, 291, 301, 314, 344, 346, 404, 404, 428, 431, 495, 507, 583, 592, 660, 662, 733, 739, 777, 788, 788, 793, 848, 850, 894, 896, 933, 938, 979, 979, 1033, 1034, 1087, 1088, 1099, 1099, 1101, 1104, 1182, 1184, 1243, 1246, 1309, 1310, 1316, 1316, 1344, 1344, 1372, 1380, 1382, 1387, 1410, 1430, 1433, 1447, 1470, 1474, 1474, 1483, 1492, 1493, 1493, 1498, 1539, 1551, 1551, 1567, 3012, 3012, 3012, 3012, 3060, 3060, 3074, 3074, 3088, 3090, 3090, 3090, 3098, 3100, 3101, 3102], "q = (1/2, 1/2, 0)": [20, 38, 48, 63, 76, 82, 91, 98, 112, 119, 131, 146, 146, 164, 172, 174, 177, 181, 194, 200, 201, 222, 223, 232, 239, 242, 249, 250, 273, 276, 284, 289, 307, 316, 345, 348, 395, 408, 428, 430, 501, 501, 585, 589, 659, 662, 736, 737, 780, 781, 792, 793, 848, 849, 894, 895, 936, 936, 979, 979, 1033, 1033, 1088, 1088, 1097, 1098, 1103, 1104, 1183, 1183, 1243, 1245, 1309, 1310, 1318, 1318, 1344, 1344, 1378, 1381, 1381, 1382, 1416, 1422, 1435, 1447, 1472, 1474, 1476, 1482, 1492, 1493, 1494, 1495, 1541, 1544, 1559, 1561, 3012, 3012, 3012, 3013, 3060, 3060, 3074, 3074, 3088, 3089, 3090, 3090, 3099, 3099, 3102, 3102], "q = (1/2, 1/2, 1/2)": [62, 65, 71, 73, 79, 98, 99, 111, 117, 118, 128, 150, 156, 158, 168, 169, 176, 187, 194, 199, 209, 220, 223, 234, 240, 242, 245, 246, 254, 260, 290, 294, 299, 320, 343, 361, 381, 410, 427, 432, 492, 504, 578, 587, 660, 664, 737, 739, 775, 788, 788, 792, 850, 851, 894, 898, 936, 936, 980, 983, 1034, 1034, 1076, 1076, 1100, 1101, 1103, 1104, 1182, 1185, 1243, 1245, 1309, 1312, 1318, 1319, 1340, 1341, 1376, 1378, 1380, 1381, 1411, 1418, 1427, 1433, 1474, 1476, 1478, 1482, 1484, 1486, 1491, 1492, 1550, 1564, 1605, 1617, 3012, 3012, 3013, 3013, 3061, 3061, 3073, 3073, 3088, 3089, 3089, 3090, 3099, 3099, 3101, 3101], "q = (1, 0, 1/2)": [65, 65, 68, 68, 79, 79, 107, 107, 123, 123, 134, 134, 157, 157, 172, 172, 179, 179, 196, 196, 214, 214, 235, 235, 241, 241, 246, 246, 259, 259, 286, 286, 311, 311, 358, 358, 392, 392, 428, 428, 497, 497, 584, 584, 661, 661, 738, 738, 780, 780, 792, 792, 850, 850, 896, 896, 936, 936, 981, 981, 1034, 1034, 1076, 1076, 1101, 1101, 1103, 1103, 1184, 1184, 1245, 1245, 1309, 1309, 1318, 1318, 1340, 1340, 1378, 1378, 1380, 1380, 1416, 1416, 1428, 1428, 1476, 1476, 1479, 1479, 1485, 1485, 1491, 1491, 1560, 1560, 1608, 1608, 3013, 3013, 3013, 3013, 3061, 3061, 3073, 3073, 3089, 3089, 3090, 3090, 3099, 3099, 3101, 3101], "q = (0, 0, 1/2)": [70, 70, 73, 73, 84, 84, 105, 105, 117, 117, 143, 143, 155, 155, 167, 167, 189, 189, 194, 194, 217, 217, 220, 220, 240, 240, 246, 246, 255, 255, 292, 292, 310, 310, 343, 343, 404, 404, 430, 430, 497, 497, 583, 583, 662, 662, 738, 738, 780, 780, 792, 792, 850, 850, 896, 896, 936, 936, 982, 982, 1034, 1034, 1076, 1076, 1100, 1100, 1103, 1103, 1184, 1184, 1243, 1243, 1312, 1312, 1318, 1318, 1341, 1341, 1377, 1377, 1381, 1381, 1412, 1412, 1433, 1433, 1474, 1474, 1482, 1482, 1484, 1484, 1491, 1491, 1554, 1554, 1616, 1616, 3012, 3012, 3013, 3013, 3061, 3061, 3073, 3073, 3089, 3089, 3090, 3090, 3099, 3099, 3101, 3101]}, "dispersion_cm-1": {"(ζ, 0, 0)": {"ζ = 0": [0, 0, 0, 66, 81, 82, 82, 82, 113, 125, 128, 139, 162, 163, 169, 177, 179, "…", 3091, 3098, 3100, 3101, 3102], "ζ = 1/2*": [29, 40, 45, 62, 79, 82, 96, 100, 105, 116, 130, 137, 151, 164, 167, "…", 3090, 3098, 3100, 3101, 3102], "ζ = 1": [13, 45, 63, 74, 89, 90, 91, 94, 101, 136, 137, 138, 153, 160, 161, "…", 3090, 3098, 3100, 3101, 3102]}, "(0, ζ, 0)": {"ζ = 0": [0, 0, 0, 66, 81, 82, 82, 83, 113, 125, 128, 138, 162, 163, 168, 177, 179, "…", 3091, 3098, 3100, 3101, 3102], "ζ = 1/2*": [22, 36, 56, 72, 74, 78, 86, 98, 105, 126, 131, 142, 151, 161, 167, "…", 3090, 3099, 3099, 3102, 3102], "ζ = 1": [13, 45, 63, 74, 89, 90, 91, 94, 101, 136, 137, 138, 153, 160, 161, "…", 3090, 3098, 3100, 3101, 3102]}, "(0, 0, ζ)": {"ζ = 0": [0, 0, 0, 66, 81, 82, 82, 82, 113, 125, 128, 138, 162, 163, 170, 177, 179, "…", 3091, 3098, 3100, 3101, 3102], "ζ = 1/4*": [20, 52, 66, 77, 79, 86, 96, 102, 113, 119, 137, 139, 157, 160, 167, "…", 3090, 3099, 3100, 3101, 3102], "ζ = 1/2": [70, 70, 73, 73, 84, 84, 105, 105, 117, 117, 143, 143, 155, 155, 167, 167, 189, 189, 194, 194, 217, 217, 220, 220, 240, 240, 246, 246, 255, 255, "…", 3073, 3073, 3089, 3089, 3090, 3090, 3099, 3099, 3101, 3101]}}, "density_of_states": {"bin_width_cm-1": 200, "percent_of_modes": [17, 15, 6, 7, 7, 9, 11, 13, 1, 0, 0, 0, 0, 0, 0, 14]}, "mean_frequency_cm-1": 1086, "mean_frequency_by_element_cm-1": {"Mn": 187, "H": 1655, "C": 864, "O": 504}, "debye_temperature_of_the_mean_frequency_K": 2083, "widest_gap_cm-1": 1394, "branch_groups": [{"branches": 34, "range_cm-1": [0, 334], "kinetic_energy_percent": {"O": 35, "C": 29, "H": 20, "Mn": 16}}, {"branches": 2, "range_cm-1": [341, 367], "kinetic_energy_percent": {"O": 42, "C": 33, "Mn": 13, "H": 13}}, {"branches": 2, "range_cm-1": [378, 411], "kinetic_energy_percent": {"O": 46, "C": 36, "H": 12}}, {"branches": 2, "range_cm-1": [426, 434], "kinetic_energy_percent": {"O": 53, "C": 30, "H": 11}}, {"branches": 2, "range_cm-1": [492, 510], "kinetic_energy_percent": {"O": 45, "C": 44, "H": 10}}, {"branches": 2, "range_cm-1": [578, 592], "kinetic_energy_percent": {"O": 49, "C": 36, "H": 15}}, {"branches": 2, "range_cm-1": [654, 665], "kinetic_energy_percent": {"O": 54, "C": 37}}, {"branches": 2, "range_cm-1": [733, 742], "kinetic_energy_percent": {"O": 43, "C": 37, "H": 20}}, {"branches": 4, "range_cm-1": [774, 795], "kinetic_energy_percent": {"C": 75, "O": 17}}, {"branches": 2, "range_cm-1": [848, 851], "kinetic_energy_percent": {"C": 50, "H": 38, "O": 12}}, {"branches": 2, "range_cm-1": [890, 898], "kinetic_energy_percent": {"O": 40, "C": 36, "H": 24}}, {"branches": 2, "range_cm-1": [933, 938], "kinetic_energy_percent": {"H": 40, "C": 37, "O": 23}}, {"branches": 2, "range_cm-1": [977, 983], "kinetic_energy_percent": {"H": 75, "C": 21}}, {"branches": 2, "range_cm-1": [1033, 1034], "kinetic_energy_percent": {"C": 72, "H": 23}}, {"branches": 6, "range_cm-1": [1076, 1105], "kinetic_energy_percent": {"C": 51, "H": 43}}, {"branches": 2, "range_cm-1": [1182, 1185], "kinetic_energy_percent": {"C": 56, "H": 43}}, {"branches": 2, "range_cm-1": [1242, 1246], "kinetic_energy_percent": {"H": 69, "C": 24}}, {"branches": 4, "range_cm-1": [1309, 1322], "kinetic_energy_percent": {"H": 64, "C": 29}}, {"branches": 2, "range_cm-1": [1340, 1346], "kinetic_energy_percent": {"H": 73, "C": 26}}, {"branches": 4, "range_cm-1": [1372, 1387], "kinetic_energy_percent": {"H": 70, "C": 26}}, {"branches": 4, "range_cm-1": [1410, 1447], "kinetic_energy_percent": {"C": 52, "H": 27, "O": 21}}, {"branches": 8, "range_cm-1": [1470, 1498], "kinetic_energy_percent": {"H": 92}}, {"branches": 4, "range_cm-1": [1539, 1618], "kinetic_energy_percent": {"C": 68, "O": 26}}, {"branches": 4, "range_cm-1": [3012, 3013], "kinetic_energy_percent": {"H": 97}}, {"branches": 2, "range_cm-1": [3060, 3061], "kinetic_energy_percent": {"H": 92}}, {"branches": 2, "range_cm-1": [3073, 3075], "kinetic_energy_percent": {"H": 92}}, {"branches": 4, "range_cm-1": [3088, 3091], "kinetic_energy_percent": {"H": 91}}, {"branches": 4, "range_cm-1": [3098, 3102], "kinetic_energy_percent": {"H": 91}}], "zero_point_energy_meV_per_atom": 201.9, "vibrational_free_energy_meV_per_atom": {"50 K": 202, "100 K": 201, "200 K": 195, "298 K": 185, "600 K": 136, "1000 K": 33}, "vibrational_entropy_J_per_K_mol_atoms": {"50 K": 1.1, "100 K": 3.3, "200 K": 7.6, "298 K": 11.1, "600 K": 20.1, "1000 K": 29.2}, "isochoric_heat_capacity_J_per_K_mol_atoms": {"50 K": 2.0, "100 K": 4.6, "200 K": 7.8, "298 K": 10.1, "600 K": 15.7, "1000 K": 19.6}, "isochoric_specific_heat_at_298_K_J_per_g_K": 0.967, "mean_on_site_force_constant_N_per_m": {"Mn": 144, "H": 225, "C": 817, "O": 406}, "rms_displacement_along_one_axis_at_298_K_Å": null, "rms_displacement_along_one_axis_at_0_K_Å": null, "rms_displacement_by_axis_at_298_K_Å": null}, "structure": {"cell": {"a": 13.629, "b": 11.492, "c": 4.813, "beta": 108.81}, "sites": [["Mn", "4e", 0, 0.0762, 0.25], ["H", "8f", 0.0836, 0.3465, 0.1452], ["H", "8f", 0.1204, 0.3968, 0.8443], ["H", "8f", 0.2029, 0.4196, 0.2097], ["H", "8f", 0.2296, 0.2041, 0.2738], ["C", "8f", 0.1271, 0.1589, 0.8539], ["C", "8f", 0.149, 0.3585, 0.0635], ["C", "8f", 0.2032, 0.2425, 0.0546], ["O", "8f", 0.0987, 0.0708, 0.9711], ["O", "8f", 0.0957, 0.1801, 0.5837]], "relaxed_in": "r²SCAN+rVV10", "starting_structure": "a measured one from the Crystallography Open Database"}, "ground_state": {"method": "r²SCAN+rVV10", "program": "dft", "energy_above_hull_meV_per_atom": 103, "magnetic_order": "antiferromagnetic"}, "notes_on_the_results": {"notes": ["No mode is imaginary at the wavevectors that were calculated. Between them the interpolation dips to 14i cm⁻¹ in a few modes, which is probably its own error. Calculated directly at q = (2/5, 0, 1/5), where it gave 14i, the lowest mode is 44 cm⁻¹.", "The mode of 13 cm⁻¹ at the zone-boundary point q = (1, 0, 0) is within the calculation's noise of zero, and so might be imaginary.", "The optical frequencies at Γ are without the shift of the longitudinal modes, which takes none above the highest.", "The zone's boundary is listed only where a wave doubles the cell. The softest mode there has 57% of its kinetic energy on C and 31% on O.", "The displacements are unsettled and may be far off, and the sums at 50 to 200 K are less sure than the rest, since they rest on the longest waves, which the interpolation makes too soft.", "The forces are those of its calculated antiferromagnetic order at 0 K.", "The dispersion's lines are in the reciprocal axes of the conventional cell, and run from Γ up to the wave that doubles the primitive cell. A point with * is interpolated, which is least sure for the lowest branches, and can make a real mode imaginary. At ζ = 0 the longitudinal modes have their shift for that direction. On a superlattice under 10 Å across, a low mode with * can be off by half or more, as one was in our test of HfVGe. Here the interpolation may well make the lowest modes too soft. Only the lowest and the highest modes are listed, and … stands for the rest."]}, "run_times": {"this_property": ["r²SCAN+rVV10 single point, 292 runs (spin-polarised): from 20 s (38 atoms, 64 k-points) to 2.6 min (190 atoms, 15 k-points) on 16 vCPUs, summing to 3.9 h.", "PBEsol+U single point (38 atoms, 24 k-points, spin-polarised): 25 s on 4 vCPUs (AMD EPYC).", "PBEsol+U single point (38 atoms, 96 k-points, spin-polarised): 23 s on 16 vCPUs (AMD EPYC).", "PBEsol+U relaxation (38 atoms, 24 k-points, spin-polarised, 10 steps): 25 s on 16 vCPUs (AMD EPYC).", "PBEsol+U single point with band energies, 3 runs (38 atoms, 96 k-points, spin-polarised): from 30 s (bands at 29 k-points) to 44 s (bands at 76 k-points) on 16 vCPUs (AMD EPYC), summing to 1.8 min.", "PBEsol+U DFPT permittivity and Born charges with their ground state (38 atoms, 24 k-points, further k-points of its own for the field's response, spin-polarised): 36 s on 16 vCPUs (AMD EPYC).", "phonopy, phonon spectrum and thermal properties from given force constants (38 atoms): 18 s on 4 vCPUs (AMD EPYC).", "phonopy, phonon density of states from given force constants (38 atoms): 6 s on 4 vCPUs (AMD EPYC).", "phonopy, phonon dispersion from given force constants (38 atoms): 2 s on 4 vCPUs (AMD EPYC).", "Together these used 63 vCPU-hours."]}}